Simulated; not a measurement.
{"series": "on α-cristobalite SiO₂(101) with 4.9 single silanols per nm²: first GeL₄ binds at O–H and loses L as HL; and in this step Sb(SiMe₃)₃ binds to the grafted group, whose L leaves with one SiMe₃", "what_changes": "the ligand L", "about": "These values are gathered from the members' own records, and the series may have further members that aren't given here. A pair of members is compared in the methods that have both. The methods disagree on it if two put it in opposite orders, each by more than any stated margin, and it's otherwise too close to tell if one is within that margin. Signs are counted likewise. A percentage is null where the mean size is within the margin. Agreement between methods doesn't show that they're right.", "quantities": [{"quantity": "the barrier from the lowest earlier minimum on the surface to the saddle, in eV", "methods_and_checks": ["Plane-wave PAW DFT on slabs in the DFT code, with no zero-point terms. A learned potential proposed the structures, r²SCAN+rVV10 converged them, and any other method is a single point on those. This sort of step hasn't been checked against measurements. Where 17 of our saddles' energies from the gas were set against experiments, mostly for small molecules on silicon and metals, r²SCAN+rVV10 was off by 0.38 eV on average (70% of their mean size), and too low in 16. On the same structures the error was 0.30 eV (55%) in rev-vdW-DF2, 0.28 eV (51%) in RPBE. RPBE has no dispersion term, so can put a state that dispersion binds, as it does a large adsorbed molecule, far too high. The methods' agreement is therefore also counted without it."], "members": [{"member": "Cl", "r²SCAN+rVV10": 0.54, "HSE06-D3(BJ)": 0.54, "rev-vdW-DF2": 0.46, "RPBE": 0.91, "ωB97M-V": 0.48}, {"member": "OEt", "r²SCAN+rVV10": 1.27, "HSE06-D3(BJ)": 1.4, "rev-vdW-DF2": 1.14, "RPBE": 1.27, "ωB97M-V": 1.39}, {"member": "OMe", "r²SCAN+rVV10": 0.74, "HSE06-D3(BJ)": 0.91, "rev-vdW-DF2": 0.72, "RPBE": 1.25, "ωB97M-V": 0.86}], "agreement": {"margin": 0.03, "all methods but RPBE": {"on_each_member's_sign": {"agree": 3, "disagree": 0}, "on_each_pair's_order": {"agree": 3, "disagree": 0}}, "all methods": {"on_each_member's_sign": {"agree": 3, "disagree": 0}, "on_each_pair's_order": {"agree": 2, "disagree": 0, "too_close_to_tell": 1}}, "HSE06-D3(BJ) against r²SCAN+rVV10": {"on_each_member's_sign": {"agree": 3, "disagree": 0}, "on_each_pair's_order": {"agree": 3, "disagree": 0}, "mean_difference": 0.1, "mean_absolute_difference_as_percent_of_the_mean_size": 11.8, "mean_absolute_difference_in_changes_between_members_as_percent_of_their_mean_size": 23.3}, "rev-vdW-DF2 against r²SCAN+rVV10": {"on_each_member's_sign": {"agree": 3, "disagree": 0}, "on_each_pair's_order": {"agree": 3, "disagree": 0}, "mean_difference": -0.0767, "mean_absolute_difference_as_percent_of_the_mean_size": 9.0, "mean_absolute_difference_in_changes_between_members_as_percent_of_their_mean_size": 15.1}, "ωB97M-V against r²SCAN+rVV10": {"on_each_member's_sign": {"agree": 3, "disagree": 0}, "on_each_pair's_order": {"agree": 3, "disagree": 0}, "mean_difference": 0.06, "mean_absolute_difference_as_percent_of_the_mean_size": 11.8, "mean_absolute_difference_in_changes_between_members_as_percent_of_their_mean_size": 24.7}, "RPBE against r²SCAN+rVV10": {"on_each_member's_sign": {"agree": 3, "disagree": 0}, "on_each_pair's_order": {"agree": 2, "disagree": 0, "too_close_to_tell": 1}, "mean_difference": 0.293, "mean_absolute_difference_as_percent_of_the_mean_size": 34.5, "mean_absolute_difference_in_changes_between_members_as_percent_of_their_mean_size": 69.9}}}, {"quantity": "the largest rise on the whole way from the reactants to the products, any desorption included, in eV", "methods_and_checks": ["Plane-wave PAW DFT on slabs in the DFT code, with no zero-point terms. A learned potential proposed the structures, r²SCAN+rVV10 converged them, and any other method is a single point on those. This sort of step hasn't been checked against measurements. Where 17 of our saddles' energies from the gas were set against experiments, mostly for small molecules on silicon and metals, r²SCAN+rVV10 was off by 0.38 eV on average (70% of their mean size), and too low in 16. On the same structures the error was 0.30 eV (55%) in rev-vdW-DF2, 0.28 eV (51%) in RPBE. RPBE has no dispersion term, so can put a state that dispersion binds, as it does a large adsorbed molecule, far too high. The methods' agreement is therefore also counted without it."], "members": [{"member": "Cl", "r²SCAN+rVV10": 0.63, "HSE06-D3(BJ)": 0.75, "rev-vdW-DF2": 0.6, "RPBE": 1.13, "ωB97M-V": 0.7}, {"member": "OEt", "r²SCAN+rVV10": 1.27, "HSE06-D3(BJ)": 1.4, "rev-vdW-DF2": 1.14, "RPBE": 2.08, "ωB97M-V": 1.39}, {"member": "OMe", "r²SCAN+rVV10": 0.74, "HSE06-D3(BJ)": 0.91, "rev-vdW-DF2": 0.72, "RPBE": 1.88, "ωB97M-V": 0.86}], "agreement": {"margin": 0.03, "all methods but RPBE": {"on_each_member's_sign": {"agree": 3, "disagree": 0}, "on_each_pair's_order": {"agree": 3, "disagree": 0}}, "all methods": {"on_each_member's_sign": {"agree": 3, "disagree": 0}, "on_each_pair's_order": {"agree": 3, "disagree": 0}}, "HSE06-D3(BJ) against r²SCAN+rVV10": {"on_each_member's_sign": {"agree": 3, "disagree": 0}, "on_each_pair's_order": {"agree": 3, "disagree": 0}, "mean_difference": 0.14, "mean_absolute_difference_as_percent_of_the_mean_size": 15.9, "mean_absolute_difference_in_changes_between_members_as_percent_of_their_mean_size": 7.8}, "rev-vdW-DF2 against r²SCAN+rVV10": {"on_each_member's_sign": {"agree": 3, "disagree": 0}, "on_each_pair's_order": {"agree": 3, "disagree": 0}, "mean_difference": -0.06, "mean_absolute_difference_as_percent_of_the_mean_size": 6.8, "mean_absolute_difference_in_changes_between_members_as_percent_of_their_mean_size": 17.2}, "ωB97M-V against r²SCAN+rVV10": {"on_each_member's_sign": {"agree": 3, "disagree": 0}, "on_each_pair's_order": {"agree": 3, "disagree": 0}, "mean_difference": 0.103, "mean_absolute_difference_as_percent_of_the_mean_size": 11.7, "mean_absolute_difference_in_changes_between_members_as_percent_of_their_mean_size": 7.8}, "RPBE against r²SCAN+rVV10": {"on_each_member's_sign": {"agree": 3, "disagree": 0}, "on_each_pair's_order": {"agree": 3, "disagree": 0}, "mean_difference": 0.817, "mean_absolute_difference_as_percent_of_the_mean_size": 92.8, "mean_absolute_difference_in_changes_between_members_as_percent_of_their_mean_size": 100.0}}}, {"quantity": "the saddle's energy from the gas, in eV", "methods_and_checks": ["Plane-wave PAW DFT on slabs in the DFT code, with no zero-point terms. A learned potential proposed the structures, r²SCAN+rVV10 converged them, and any other method is a single point on those. This sort of step hasn't been checked against measurements. Where 17 of our saddles' energies from the gas were set against experiments, mostly for small molecules on silicon and metals, r²SCAN+rVV10 was off by 0.38 eV on average (70% of their mean size), and too low in 16. On the same structures the error was 0.30 eV (55%) in rev-vdW-DF2, 0.28 eV (51%) in RPBE. RPBE has no dispersion term, so can put a state that dispersion binds, as it does a large adsorbed molecule, far too high. The methods' agreement is therefore also counted without it."], "members": [{"member": "Cl", "r²SCAN+rVV10": -0.35, "HSE06-D3(BJ)": -0.5, "rev-vdW-DF2": -0.29, "RPBE": 1.13, "ωB97M-V": -0.38}, {"member": "OEt", "r²SCAN+rVV10": 0.52, "HSE06-D3(BJ)": 0.49, "rev-vdW-DF2": 0.48, "RPBE": 2.08, "ωB97M-V": 0.53}, {"member": "OMe", "r²SCAN+rVV10": -0.01, "HSE06-D3(BJ)": 0.01, "rev-vdW-DF2": 0.06, "RPBE": 1.88, "ωB97M-V": 0.03}], "agreement": {"margin": 0.03, "all methods but RPBE": {"on_each_member's_sign": {"agree": 2, "disagree": 0, "too_close_to_tell": 1}, "on_each_pair's_order": {"agree": 3, "disagree": 0}}, "all methods": {"on_each_member's_sign": {"agree": 1, "disagree": 1, "too_close_to_tell": 1}, "on_each_pair's_order": {"agree": 3, "disagree": 0}}, "HSE06-D3(BJ) against r²SCAN+rVV10": {"on_each_member's_sign": {"agree": 2, "disagree": 0, "too_close_to_tell": 1}, "on_each_pair's_order": {"agree": 3, "disagree": 0}, "mean_difference": -0.0533, "mean_absolute_difference_as_percent_of_the_mean_size": 22.7, "mean_absolute_difference_in_changes_between_members_as_percent_of_their_mean_size": 19.5}, "rev-vdW-DF2 against r²SCAN+rVV10": {"on_each_member's_sign": {"agree": 2, "disagree": 0, "too_close_to_tell": 1}, "on_each_pair's_order": {"agree": 3, "disagree": 0}, "mean_difference": 0.03, "mean_absolute_difference_as_percent_of_the_mean_size": 19.3, "mean_absolute_difference_in_changes_between_members_as_percent_of_their_mean_size": 12.6}, "ωB97M-V against r²SCAN+rVV10": {"on_each_member's_sign": {"agree": 2, "disagree": 0, "too_close_to_tell": 1}, "on_each_pair's_order": {"agree": 3, "disagree": 0}, "mean_difference": 0.00667, "mean_absolute_difference_as_percent_of_the_mean_size": 9.1, "mean_absolute_difference_in_changes_between_members_as_percent_of_their_mean_size": 8.0}, "RPBE against r²SCAN+rVV10": {"on_each_member's_sign": {"agree": 1, "disagree": 1, "too_close_to_tell": 1}, "on_each_pair's_order": {"agree": 3, "disagree": 0}, "mean_difference": 1.64, "mean_absolute_difference_as_percent_of_the_mean_size": 560.2, "mean_absolute_difference_in_changes_between_members_as_percent_of_their_mean_size": 47.1}}}, {"quantity": "the adsorption energy, in eV", "methods_and_checks": ["Plane-wave PAW DFT on slabs in the DFT code, with no zero-point terms. A learned potential proposed the structures, r²SCAN+rVV10 converged them, and any other method is a single point on those. This sort of step hasn't been checked against measurements. Where 17 of our saddles' energies from the gas were set against experiments, mostly for small molecules on silicon and metals, r²SCAN+rVV10 was off by 0.38 eV on average (70% of their mean size), and too low in 16. On the same structures the error was 0.30 eV (55%) in rev-vdW-DF2, 0.28 eV (51%) in RPBE. RPBE has no dispersion term, so can put a state that dispersion binds, as it does a large adsorbed molecule, far too high. The methods' agreement is therefore also counted without it."], "members": [{"member": "Cl", "r²SCAN+rVV10": -1.0, "HSE06-D3(BJ)": -1.12, "rev-vdW-DF2": -0.93, "RPBE": 0.64, "ωB97M-V": -0.93}, {"member": "OEt", "r²SCAN+rVV10": -0.75, "HSE06-D3(BJ)": -0.91, "rev-vdW-DF2": -0.66, "RPBE": 0.81, "ωB97M-V": -0.86}, {"member": "OMe", "r²SCAN+rVV10": -0.75, "HSE06-D3(BJ)": -0.91, "rev-vdW-DF2": -0.67, "RPBE": 0.62, "ωB97M-V": -0.83}], "agreement": {"margin": 0.03, "all methods but RPBE": {"on_each_member's_sign": {"agree": 3, "disagree": 0}, "on_each_pair's_order": {"agree": 2, "disagree": 0, "too_close_to_tell": 1}}, "all methods": {"on_each_member's_sign": {"agree": 0, "disagree": 3}, "on_each_pair's_order": {"agree": 1, "disagree": 0, "too_close_to_tell": 2}}, "HSE06-D3(BJ) against r²SCAN+rVV10": {"on_each_member's_sign": {"agree": 3, "disagree": 0}, "on_each_pair's_order": {"agree": 2, "disagree": 0, "too_close_to_tell": 1}, "mean_difference": -0.147, "mean_absolute_difference_as_percent_of_the_mean_size": 17.6, "mean_absolute_difference_in_changes_between_members_as_percent_of_their_mean_size": 16.0}, "rev-vdW-DF2 against r²SCAN+rVV10": {"on_each_member's_sign": {"agree": 3, "disagree": 0}, "on_each_pair's_order": {"agree": 2, "disagree": 0, "too_close_to_tell": 1}, "mean_difference": 0.08, "mean_absolute_difference_as_percent_of_the_mean_size": 9.6, "mean_absolute_difference_in_changes_between_members_as_percent_of_their_mean_size": 8.0}, "ωB97M-V against r²SCAN+rVV10": {"on_each_member's_sign": {"agree": 3, "disagree": 0}, "on_each_pair's_order": {"agree": 2, "disagree": 0, "too_close_to_tell": 1}, "mean_difference": -0.04, "mean_absolute_difference_as_percent_of_the_mean_size": 10.4, "mean_absolute_difference_in_changes_between_members_as_percent_of_their_mean_size": 72.0}, "RPBE against r²SCAN+rVV10": {"on_each_member's_sign": {"agree": 0, "disagree": 3}, "on_each_pair's_order": {"agree": 1, "disagree": 0, "too_close_to_tell": 2}, "mean_difference": 1.52, "mean_absolute_difference_as_percent_of_the_mean_size": 182.8, "mean_absolute_difference_in_changes_between_members_as_percent_of_their_mean_size": 108.0}}}, {"quantity": "the reaction energy, in eV", "methods_and_checks": ["Plane-wave PAW DFT on slabs in the DFT code, with no zero-point terms. A learned potential proposed the structures, r²SCAN+rVV10 converged them, and any other method is a single point on those. This sort of step hasn't been checked against measurements. Where 17 of our saddles' energies from the gas were set against experiments, mostly for small molecules on silicon and metals, r²SCAN+rVV10 was off by 0.38 eV on average (70% of their mean size), and too low in 16. On the same structures the error was 0.30 eV (55%) in rev-vdW-DF2, 0.28 eV (51%) in RPBE. RPBE has no dispersion term, so can put a state that dispersion binds, as it does a large adsorbed molecule, far too high. The methods' agreement is therefore also counted without it."], "members": [{"member": "Cl", "r²SCAN+rVV10": -1.61, "HSE06-D3(BJ)": -1.73, "rev-vdW-DF2": -1.64, "RPBE": -0.99, "ωB97M-V": -1.67}, {"member": "OEt", "r²SCAN+rVV10": -1.34, "HSE06-D3(BJ)": -1.37, "rev-vdW-DF2": -1.34, "RPBE": -0.85, "ωB97M-V": -1.38}, {"member": "OMe", "r²SCAN+rVV10": -1.59, "HSE06-D3(BJ)": -1.57, "rev-vdW-DF2": -1.54, "RPBE": -0.75, "ωB97M-V": -1.63}], "agreement": {"margin": 0.03, "all methods but RPBE": {"on_each_member's_sign": {"agree": 3, "disagree": 0}, "on_each_pair's_order": {"agree": 2, "disagree": 0, "too_close_to_tell": 1}}, "all methods": {"on_each_member's_sign": {"agree": 3, "disagree": 0}, "on_each_pair's_order": {"agree": 1, "disagree": 1, "too_close_to_tell": 1}}, "HSE06-D3(BJ) against r²SCAN+rVV10": {"on_each_member's_sign": {"agree": 3, "disagree": 0}, "on_each_pair's_order": {"agree": 2, "disagree": 0, "too_close_to_tell": 1}, "mean_difference": -0.0433, "mean_absolute_difference_as_percent_of_the_mean_size": 3.7, "mean_absolute_difference_in_changes_between_members_as_percent_of_their_mean_size": 51.9}, "rev-vdW-DF2 against r²SCAN+rVV10": {"on_each_member's_sign": {"agree": 3, "disagree": 0}, "on_each_pair's_order": {"agree": 2, "disagree": 0, "too_close_to_tell": 1}, "mean_difference": 0.00667, "mean_absolute_difference_as_percent_of_the_mean_size": 1.8, "mean_absolute_difference_in_changes_between_members_as_percent_of_their_mean_size": 29.6}, "ωB97M-V against r²SCAN+rVV10": {"on_each_member's_sign": {"agree": 3, "disagree": 0}, "on_each_pair's_order": {"agree": 2, "disagree": 0, "too_close_to_tell": 1}, "mean_difference": -0.0467, "mean_absolute_difference_as_percent_of_the_mean_size": 3.1, "mean_absolute_difference_in_changes_between_members_as_percent_of_their_mean_size": 7.4}, "RPBE against r²SCAN+rVV10": {"on_each_member's_sign": {"agree": 3, "disagree": 0}, "on_each_pair's_order": {"agree": 1, "disagree": 1, "too_close_to_tell": 1}, "mean_difference": 0.65, "mean_absolute_difference_as_percent_of_the_mean_size": 43.0, "mean_absolute_difference_in_changes_between_members_as_percent_of_their_mean_size": 129.6}}}]}